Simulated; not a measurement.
{"formula": "MgTiO3", "space_group": "R-3", "property": "how the gap and the moments change with volume and pressure", "method": {"name": "a calculation under pressure, starting from the crystal as relaxed in vdW-DF-cx", "program": "VASP 6.6.1", "run_in": "vdW-DF-cx", "as_run": ["VASP calculated the response to pressure, in vdW-DF-cx."], "in_general": "The crystal is held at 2% less and more volume, or 1% if its gap is narrow, with its shape and atoms relaxed, in the ground state's own method and magnetic order. The gap is that method's own, and not a hybrid's. No slope counts where the two sides differ widely, as when another band edge or spin state takes over. Our DFT code or VASP gives each cell's forces, stress, moments and levels. Our DFT code relaxes the atoms, and our own scripts do so for VASP, whose stress they correct for its cutoff. They also choose the cells and take differences."}, "values": {"gap's_slope_with_the_logarithm_of_the_volume_in_eV": -1.66, "gap's_slope_with_pressure_in_meV_per_GPa": 9.9, "least_direct_gap's_slope_with_the_logarithm_of_the_volume_in_eV": -1.76, "growth_of_the_moments_for_1%_more_volume_in_%": null, "bulk_modulus_under_hydrostatic_pressure_in_GPa": 167}, "structure": {"cell": {"a": 5.063, "c": 13.893}, "sites": [["Mg", "6c", 0, 0, 0.1447], ["Ti", "6c", 0, 0, 0.3558], ["O", "18f", 0.0175, 0.3723, 0.9201]], "relaxed_in": "vdW-DF-cx", "starting_structure": "a measured one from the Crystallography Open Database"}, "notes_on_the_results": {"notes": ["VASP calculated the response to pressure, in vdW-DF-cx.", "Under pressure: with 2% less and more volume (steps of 0.02 in ln V), and the shape and atoms relaxed, the pressure changes by +3.48 and −3.20 GPa, which is a bulk modulus of 167 GPa. Each 1% of volume changes a by 0.27% and c by 0.45%.", "The vdW-DF-cx gap changes by +34 meV when squeezed and by −32 meV when stretched, so dE/d ln V is −1.66 eV and dE/dP is 9.9 meV per GPa.", "The least direct gap changes by +36 meV when squeezed and by −34 meV when stretched, so its dE/d ln V is −1.76 eV and its dE/dP is 10.5 meV per GPa."]}, "run_times": {"this_calculation": ["The learned potential PET-OMat, finite-difference Hessian to precondition DFT's relaxation, 5 runs (10 atoms): 8 to 9 s each on 4 vCPUs (AMD EPYC), summing to 41 s.", "VASP, vdW-DF-cx relaxation in a fixed cell, 5 runs (10 atoms, 432 k-points): from 2.0 min (2 steps) to 4.2 min (3 steps) on 16 vCPUs (AMD EPYC), summing to 14 min.", "VASP, vdW-DF-cx single point with band energies, 3 runs (10 atoms, 98 k-points): from 60 s (bands at 41 k-points) to 2.9 min (bands at 45 k-points) on 16 vCPUs (AMD EPYC), summing to 5.1 min.", "Together these used 5.3 vCPU-hours."]}}